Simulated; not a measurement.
{"formula": "CuMnTeSe", "space_group": "R3m", "property": "plasma frequency and Fermi velocity", "method": {"name": "r²SCAN+rVV10", "program": "The DFT code and BoltzTraP2 26.3.1", "known_error": "In our tests on 28 metals, its plasma frequencies missed the measured ones by 13% in the median and were mostly too high, most of all in the magnets Fe and FeSn, at 1.7 and 2.6 times the measured."}, "notes": ["BoltzTraP2 interpolated the bands from 288 irreducible k-points. The sums over the Fermi surface are at 300 K, without spin–orbit coupling, averaged over magnetic domains. The plasma frequency is Drude's, unscreened. All electrons are taken to have one mean free path λ, which isn't calculated. Correlations that make electrons heavier are left out.", "These are the figures of the magnetic order that is given, and can change much with that order.", "The remaining notes are on the crystal's structure and ground state.", "Without a U, r²SCAN+rVV10 can turn an insulating sulfide or selenide with moments into a metal, as r²SCAN did GaV₄S₈ in our tests, though most such metals had no gap in HSE06 either.", "r²SCAN+rVV10 can give a metal moments that are too large, or that the real one lacks, and can choose the wrong order."], "caution": "The crystal's structure or ground state is in some doubt; see the notes after the results.", "values": {"plasma_frequency_eV": 2.75, "rms_fermi_velocity_1e5_m_per_s": 3.99, "resistivity_times_mean_free_path_1e-16_ohm_m2": 28.1, "lowest_plasma_frequency_eV": 2.13, "highest_plasma_frequency_eV": 3.02, "resistivity_times_mean_free_path_along_best_axis_1e-16_ohm_m2": 23.6, "resistivity_times_mean_free_path_along_worst_axis_1e-16_ohm_m2": 45.2}, "structure": {"cell": {"a": 4.072, "c": 20.528}, "sites": [["Cu", "3a", 0, 0, 0], ["Mn", "3a", 0, 0, 0.4898], ["Te", "3a", 0, 0, 0.6214], ["Se", "3a", 0, 0, 0.1164]], "relaxed_in": "r²SCAN+rVV10", "starting_structure": "a calculated one from the Alexandria database"}, "ground_state": {"method": "r²SCAN+rVV10", "program": "dft", "energy_above_hull_meV_per_atom": 82, "magnetic_order": "antiferromagnetic"}, "notes_on_the_results": {"notes": ["The plasma frequency is 3.02 eV in the ab plane and 2.13 along c, with a root mean square of 2.75. On their own k-mesh, these sums have 0.45 states per eV and atom at the Fermi level.", "The resistivity times λ is 23.6 × 10⁻¹⁶ Ω m² in the ab plane and 45.2 along c, with a harmonic mean of 28.1.", "The remaining notes are on the crystal's structure and ground state.", "In its magnetic order, a distortion strains the crystal by up to 1.8%, which is averaged out in the structure that is given."]}, "run_times": {"this_property": ["r²SCAN+rVV10 single point with band energies, 3 runs (8 atoms, 1,024 k-points, spin-polarised): from 44 s (bands at 113 k-points) to 77 s (bands at 320 k-points) on 16 vCPUs, summing to 3.2 min.", "BoltzTraP2, band interpolation and Boltzmann transport, 2 runs (8 atoms, 8 bands): 4 s (113 irreducible k-points) and 4 s (288 irreducible k-points) on 4 vCPUs (Intel Xeon).", "Together these used 52 vCPU-minutes."]}}